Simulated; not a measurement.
{"formula": "KLiSr2I6", "space_group": "R3", "property": "relaxed structure and formation energy", "method": {"name": "r²SCAN+rVV10", "program": "our DFT code"}, "notes": ["A learned potential took the relaxation's first steps, and DFT finished it. No distortion of lower symmetry was looked for, except any that an order of spins or orbitals brings, so the crystal may be unstable against one.", "The values with spin–orbit coupling rest on a further run, with no atom moved. All the others leave it out. In our tests on six compounds, our DFT code and VASP differed by 0.01 eV per atom on average in the coupling's effect on the formation energy.", "The hull is built from a list of measured and predicted phases of these elements, in the same method. Most of those were relaxed by a learned potential and then loosely by DFT, which in a few left the potential's cell as it was.", "A label such as Sr1 counts that element's sites, in the structure's order.", "The formation energy is relative to bcc K, bcc Li, fcc Sr (ferromagnetic in r²SCAN+rVV10, unlike the real metal; the moments lower that metal by about 8 meV per Sr atom) and solid I₂.", "Our list of phases has no other structure of this formula, so none was compared.", "The gap of a halide in r²SCAN+rVV10 is typically 25 to 35% too narrow, by our tests.", "With spin–orbit coupling a gap in r²SCAN+rVV10 is usually too narrow, so it needn't be nearer the real one than the gap without."], "structure": {"cell": {"a": 8.133, "c": 22.163}, "sites": [["K", "3a", 0, 0, 0], ["Li", "3a", 0, 0, 0.4893], ["Sr", "3a", 0, 0, 0.3006], ["Sr", "3a", 0, 0, 0.8092], ["I", "9b", 0.0072, 0.3567, 0.2303], ["I", "9b", 0.0148, 0.7134, 0.4034]], "relaxed_in": "r²SCAN+rVV10", "before_relaxation": {"source": "a calculated one from the Alexandria database", "space_group": "R3", "cell": {"a": 8.302, "c": 22.424}, "sites": [["K", "3a", 0, 0, 0], ["Li", "3a", 0, 0, 0.4836], ["Sr", "3a", 0, 0, 0.2964], ["Sr", "3a", 0, 0, 0.806], ["I", "9b", 0.0013, 0.3504, 0.2262], ["I", "9b", 0.0219, 0.7218, 0.4]]}}, "values": {"formation_energy_eV_per_atom": -1.739, "energy_above_hull_meV_per_atom": 51, "cohesive_energy_eV_per_atom": 3.25, "band_gap_eV": 4.7, "gap_is_direct": true, "least_direct_gap_eV": 4.7, "density_g_per_cm3": 3.86, "volume_Å3_per_atom": 42.32, "magnetic_order": "none", "formation_energy_with_spin_orbit_eV_per_atom": -1.722, "band_gap_with_spin_orbit_eV": 4.4, "least_direct_gap_with_spin_orbit_eV": 4.4, "dimensions_of_bonding": 3, "is_polar": true, "nearest_neighbours_Å": {"Li–I": 3.06, "Sr–I": 3.23, "K–I": 3.35}, "neighbours": {"K": "6 I (3 at 3.35 and 3 at 3.52 Å) [KI₆ octahedron, angles 82 to 100°]", "Li": "6 I (3 at 3.06 and 3 at 3.07 Å) [LiI₆ octahedron, angles 85 to 94°]", "Sr1": "6 I (3 at 3.27 and 3 at 3.30 Å) [SrI₆ octahedron, angles 78 to 99°]", "Sr2": "6 I (3 at 3.23 and 3 at 3.31 Å) [SrI₆ octahedron, angles 81 to 97°]", "I1": "1 Li at 3.07 Å, 2 Sr at 3.27 and 3.31 Å and 1 K at 3.52 Å", "I2": "1 Li at 3.06 Å, 2 Sr at 3.23 and 3.30 Å and 1 K at 3.35 Å"}, "lowest_mixture_of_other_formulas": [{"formula": "KSr2I5", "space_group": "P2_1/c", "share_of_atoms": 0.8, "formation_energy_eV_per_atom": -1.896, "structure_is_from": "the Materials Project"}, {"formula": "LiI", "space_group": "Fm-3m", "share_of_atoms": 0.2, "formation_energy_eV_per_atom": -1.365, "structure_is_from": "the Materials Project"}], "energy_above_that_mixture_meV_per_atom": 51}, "notes_on_the_results": {"notes": ["Through its 6 I, Li shares a face with 1 Sr, edges with 3 Sr, and corners with 3 Sr. Through its 6 I, Sr1 shares a face with 1 Li, and corners with 3 Li and 6 Sr (Sr–I–Sr 126 to 138°). Through its 6 I, Sr2 shares edges with 3 Li, and corners with 6 Sr (Sr–I–Sr 126 to 138°). That count leaves out K.", "No moments survive from a start with parallel spins.", "The band gap is direct, at Γ."], "on_the_method": {"known_error": "On compounds with a large volume per atom in our tests, it missed measured formation enthalpies by 0.06 eV per atom and volumes by 1.7% on average. Its competing phases and elements may have used any of our builds. Put on one zero, their energies agreed within 0.13 meV per atom in nine of ten, but about one magnetic run in fifty ended in another state."}}, "run_times": {"relaxation_and_ground_state": ["The learned potential PET-MAD, first guess at the structure, which DFT may not use (10 atoms): 11 s on 4 vCPUs (AMD EPYC).", "Our DFT code, r²SCAN+rVV10 single point, 2 runs (10 atoms): 8 s (16 k-points) and 19 s (25 k-points, spin-polarised) on 4 vCPUs (Intel Xeon).", "Our DFT code, r²SCAN+rVV10 relaxation (10 atoms, 25 k-points, 6 steps): 24 s on 4 vCPUs (Intel Xeon).", "Our DFT code, r²SCAN+rVV10 relaxation (10 atoms, 98 k-points, 2 steps): 12 s on 16 vCPUs (Intel Xeon).", "Our DFT code, r²SCAN+rVV10 single point with band energies (10 atoms, 25 k-points, bands at 43 k-points): 39 s on 16 vCPUs (Intel Xeon).", "Our DFT code, r²SCAN+rVV10 single point with band energies (10 atoms, 25 k-points, bands at 3 k-points): 13 s on 4 vCPUs (Intel Xeon).", "Our DFT code, r²SCAN+rVV10+SOC single point with band energies, 2 runs (10 atoms, 16 k-points): 12 s (with a search for the band edges over many further k-points) and 20 s (bands at 9 k-points) on 16 vCPUs (Intel Xeon).", "Together these used 27 vCPU-minutes."]}}